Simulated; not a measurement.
{"formula": "V2WMo", "space_group": "P4/mmm", "property": "relaxed structure and formation energy", "method": {"name": "r²SCAN", "program": "dft", "known_error": "On alloys and other crystals with few anions or none in our tests, it missed measured formation enthalpies by 0.05 eV per atom and volumes by 1.5% on average. Its competing phases and elements may have used any of our builds. Put on one zero, their energies agreed within 0.13 meV per atom in nine of ten, but about one magnetic run in fifty ended in another state."}, "notes": ["A learned potential took the relaxation's first steps, and DFT finished it. No distortion of lower symmetry was looked for, except any that an order of spins or orbitals brings, so the crystal may be unstable against one.", "The values with spin–orbit coupling rest on a further run, with no atom moved. All the others leave it out.", "The hull is built from a list of measured and predicted phases of these elements, in the same method. Most of those were relaxed by a learned potential and then loosely by DFT, which in a few left the potential's cell as it was.", "In our tests the cohesive energies of 22 transition metals missed by 0.4 eV per atom on average, and a compound carries its elements' errors in proportion.", "The states at the Fermi level are averaged over about 0.1 eV.", "The formation energy is relative to bcc V, bcc W and bcc Mo."], "values": {"formation_energy_eV_per_atom": -0.104, "energy_above_hull_meV_per_atom": 8, "cohesive_energy_eV_per_atom": 5.84, "band_gap_eV": 0.0, "states_at_fermi_level_per_eV_per_atom": 0.71, "unenhanced_sommerfeld_coefficient_mJ_per_K2_per_mol_of_atoms": 1.68, "density_g_per_cm3": 11.05, "volume_Å3_per_atom": 14.34, "magnetic_order": "none", "formation_energy_with_spin_orbit_eV_per_atom": -0.098, "band_gap_with_spin_orbit_eV": 0.0, "states_at_fermi_level_with_spin_orbit_per_eV_per_atom": 0.72, "dimensions_of_bonding": 3, "is_polar": false, "nearest_neighbours_Å": {"V–Mo": 2.65, "V–W": 2.65}, "neighbours": {"V": "4 W at 2.65 Å, 4 Mo at 2.65 Å and 6 V at 3.06 Å", "W": "8 V at 2.65 Å, 2 W at 3.06 Å and 4 Mo at 3.06 Å", "Mo": "8 V at 2.65 Å, 2 Mo at 3.06 Å and 4 W at 3.06 Å"}, "lowest_mixture_of_other_formulas": [{"formula": "V3Mo2", "space_group": "R-3m", "share_of_atoms": 0.625, "formation_energy_eV_per_atom": -0.121, "structure_is_by_analogy": true}, {"formula": "VW2", "space_group": "I4/mmm", "share_of_atoms": 0.375, "formation_energy_eV_per_atom": -0.096, "structure_is_from": "OQMD"}], "energy_above_that_mixture_meV_per_atom": 8}, "structure": {"cell": {"a": 4.329, "c": 3.061}, "sites": [["V", "2e", 0, 0.5, 0.5], ["W", "1a", 0, 0, 0], ["Mo", "1c", 0.5, 0.5, 0]], "relaxed_in": "r²SCAN", "before_relaxation": {"source": "a calculated one from the Alexandria database", "space_group": "P4/mmm", "cell": {"a": 4.355, "c": 3.078}, "sites": [["V", "2e", 0, 0.5, 0.5], ["W", "1a", 0, 0, 0], ["Mo", "1c", 0.5, 0.5, 0]]}}, "notes_on_the_results": {"notes": ["Another structure of this formula, one from the Materials Project in space group Fm-3m, lies 2 meV per atom above the crystal, which counts as a tie, and has nearly the same volume.", "No lower state came from starting with parallel or opposed spins."]}, "run_times": {"relaxation_and_ground_state": ["The learned potential PET-OMat, first guess at the structure, which DFT may not use (4 atoms): 7 s on 4 vCPUs (Intel Xeon).", "r²SCAN single point, 10 runs: from 6 s (4 atoms, 144 k-points, spin-polarised) to 22 s (8 atoms, 256 k-points, spin-polarised, light settings) on 4 vCPUs (Intel Xeon), summing to 2.0 min.", "r²SCAN relaxation (4 atoms, 648 k-points, 4 steps): 10 s on 4 vCPUs (Intel Xeon).", "r²SCAN relaxation (4 atoms, 3,630 k-points, 5 steps): 8 s on 16 vCPUs (Intel Xeon).", "r²SCAN single point with band energies (4 atoms, 784 k-points, bands at 333 k-points): 9 s on 4 vCPUs (Intel Xeon).", "r²SCAN single point with density of states (4 atoms, 2,662 k-points): 21 s on 4 vCPUs (Intel Xeon).", "r²SCAN+SOC single point with density of states (4 atoms, 2,662 k-points): 8 s on 16 vCPUs (AMD EPYC).", "Together these used 15 vCPU-minutes."]}}